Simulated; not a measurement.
{"formula": "Mg2SbN3", "space_group": "Cmc2_1", "property": "core-level shift in X-ray photoemission", "of": {"line": "N 1s", "reference": "TiN, in space group 225"}, "method": {"name": "r²SCAN without spin–orbit coupling, with a core electron taken out of one atom in a supercell of 72 atoms, and the valence electrons relaxed (ΔSCF). Our own script subtracts the reference crystal's result", "program": "VASP 6.6.1, with our DFT code and pydefect 0.10.1 for a charged supercell's images", "known_error": "In our tests on 31 lines of mostly covalent crystals with a gap and no oxygen or halogen, it missed the measured shifts by 0.3 eV on average, usually too high, and by about 0.9 in diamond, AlN and ZnS, while in ionic oxides most shifts were about 1 eV too high."}, "notes": ["The hole leaves the supercell charged. The screening part includes a correction of +0.42 eV for its periodic images, with the electrons' permittivity of 4.8 to 5.3 that our DFT code gives in r²SCAN.", "Counted from the valence band's top, as the known error's measurements of such crystals are too, a shift tells as much of that top as of the atom's charge. Counted from the Fermi level, as most spectra are, the line would lie higher by up to that top's real distance from the conduction band. The top is r²SCAN's, whose error differs between kinds of state, so a small shift between two crystals with unlike tops may be the functional's.", "The sites of N are numbered as the structure lists them, and a value without a site is the mean over its atoms.", "A positive shift is a higher binding energy than the reference's. The initial-state part is from the level's depth in the ground state, and the screening part is positive where the hole is screened less well than in the reference. Satellites, vibrations and surfaces are left out.", "The level's depth is from the crystal's own cell, and the screening part from two runs of the supercell with the same settings, with the hole and without. There the hole's atom is a species of its own, and the others may have softer PAW files.", "The reference was calculated at its measured structure.", "The remaining notes are on the crystal's structure and ground state.", "The gap in r²SCAN is typically 20 to 30% too narrow, by our tests."], "values": {"binding_energy_from_the_valence_band_top_eV": 395.02, "binding_energy_shift_eV": -2.15, "initial_state_part_eV": -3.01, "screening_part_eV": 0.86, "binding_energy_from_the_valence_band_top_by_site_eV": {"N1": 395.64, "N2": 394.72}, "binding_energy_shift_by_site_eV": {"N1": -1.53, "N2": -2.45}, "initial_state_part_by_site_eV": {"N1": -2.3, "N2": -3.36}, "screening_part_by_site_eV": {"N1": 0.77, "N2": 0.91}, "counted_from": "the valence band's top", "reference_counted_from": "the Fermi level"}, "structure": {"cell": {"a": 10.257, "b": 5.897, "c": 5.357}, "sites": [["Mg", "8b", 0.1703, 0.1622, 0], ["Sb", "4a", 0, 0.3244, 0.4942], ["N", "4a", 0, 0.347, 0.8752], ["N", "8b", 0.1606, 0.1745, 0.3893]], "relaxed_in": "r²SCAN", "starting_structure": "a calculated one from the Materials Project"}, "ground_state": {"method": "r²SCAN", "program": "our DFT code", "energy_above_hull_meV_per_atom": 0, "magnetic_order": "none"}, "notes_on_the_results": {"notes": ["The remaining notes are on the crystal's structure and ground state.", "An estimate puts this formula's other structure higher. It rests on a stored DFT result in our DFT code's r²SCAN+rVV10, shifted by a fit to the scale of our DFT code's r²SCAN. Only the shift depends on a structure that a learned potential relaxed."]}, "run_times": {"this_property": ["Our DFT code, r²SCAN DFPT permittivity and Born charges with their ground state (12 atoms, 120 k-points, further k-points of its own for the field's response): 28 s on 16 vCPUs (AMD EPYC).", "pydefect, image-charge correction: 2 s on 4 vCPUs (AMD EPYC).", "Its runs, timed or not, include those on its reference."]}}